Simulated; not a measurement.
{"formula": "SrCaMn2O6", "space_group": "Pmc2_1", "property": "Bader charges", "method": {"name": "r²SCAN+U (U = 1.7 eV on Mn), with Bader's analysis of the density", "program": "our DFT code", "known_error": "In our tests on over 100 crystals, our DFT code's and VASP's mean charges of an element differed by 0.01 e in the median, and by about 0.3 e at most, in perchlorates, where our DFT code's match a calculation with all the electrons."}, "notes": ["Sites are numbered by element in the order of the structure's list, and are given only where an element's atoms differ by 0.05 e or more.", "A Bader charge is not an oxidation state: in a salt it's usually smaller, and in an alloy it also counts how the atoms share the space.", "Our own script averages the atoms' charges, and gives any maximum of the density on a bond between two like atoms of a non-metal or metalloid to those atoms.", "The remaining notes are on the crystal's structure and ground state.", "In our tests on oxides, the gap in r²SCAN with a U missed measured ones by 0.5 eV on average, and was about as often too wide as too narrow.", "r²SCAN+U can choose the wrong magnetic order, or give one to a crystal that really has none."], "values": {"mean_charges_e": {"Sr": 1.61, "Ca": 1.62, "Mn": 2.02, "O": -1.21}, "charges_of_unlike_sites_e": {"O1": -1.24, "O2": -1.18, "O3": -1.2, "O4": -1.22}, "mean_basin_volumes_Å3": {"Sr": 14.3, "Ca": 11.1, "Mn": 6.5, "O": 11.4}}, "structure": {"cell": {"a": 7.527, "b": 5.333, "c": 5.313}, "sites": [["Sr", "2a", 0, 0.2468, 0], ["Ca", "2b", 0.5, 0.2517, 0.0373], ["Mn", "4c", 0.2546, 0.2489, 0.5149], ["O", "2a", 0, 0.2899, 0.5135], ["O", "2b", 0.5, 0.1909, 0.5048], ["O", "4c", 0.2327, 0.0239, 0.2395], ["O", "4c", 0.2841, 0.4753, 0.7881]], "relaxed_in": "r²SCAN+U (U = 1.7 eV on Mn)", "starting_structure": "a calculated one from the Materials Project"}, "ground_state": {"method": "r²SCAN+U", "program": "our DFT code", "energy_above_hull_meV_per_atom": 40, "magnetic_order": "antiferromagnetic"}, "run_times": {"this_property": ["Our DFT code, r²SCAN+U single point with Bader charges (20 atoms, 192 k-points, spin-polarised): 56 s on 16 vCPUs (AMD EPYC)."]}}